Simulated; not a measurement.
{"formula": "CaPt6B3", "space_group": "Cm", "property": "Bader charges", "method": {"name": "r²SCAN, with Bader's analysis of the density", "program": "our DFT code", "known_error": "In our tests on over 100 crystals, our DFT code's and VASP's mean charges of an element differed by 0.01 e in the median, and by about 0.3 e at most, in perchlorates, where our DFT code's match a calculation with all the electrons."}, "notes": ["A Bader charge is not an oxidation state: in a salt it's usually smaller, and in an alloy it also counts how the atoms share the space.", "Our own script averages the atoms' charges, and gives any maximum of the density on a bond between two like atoms of a non-metal or metalloid to those atoms.", "Electrons between the atoms, as in an electride, count as an atom's unless the density has a maximum there.", "The values leave out spin–orbit coupling."], "structure": {"cell": {"a": 5.673, "b": 9.642, "c": 5.497, "beta": 108.68}, "sites": [["Ca", "2a", 0, 0, 0], ["Pt", "2a", 0.4591, 0, 0.8991], ["Pt", "2a", 0.5161, 0, 0.4263], ["Pt", "4b", 0.2302, 0.2536, 0.9199], ["Pt", "4b", 0.4575, 0.3169, 0.4446], ["B", "2a", 0.1785, 0, 0.526], ["B", "4b", 0.0663, 0.3292, 0.2002]], "relaxed_in": "r²SCAN", "starting_structure": "a calculated one from the Alexandria database"}, "values": {"mean_charges_e": {"Ca": 1.41, "Pt": -0.46, "B": 0.44}, "mean_basin_volumes_Å3": {"Ca": 11.2, "Pt": 18.6, "B": 6.5}}, "ground_state": {"method": "r²SCAN", "program": "our DFT code", "energy_above_hull_meV_per_atom": 100, "magnetic_order": "none"}, "run_times": {"this_property": ["Our DFT code, r²SCAN single point with Bader charges (10 atoms, 600 k-points): 30 s on 16 vCPUs (Intel Xeon)."]}}